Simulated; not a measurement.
{"property": "formation energy and charge levels of a defect in a 2D semiconductor or insulator", "host": "monolayer SnS₂ (1T)", "formula": "SnS2", "defect": "an interstitial of Ru inside the layer", "symbol": "Ru_i", "series": ["Interstitials in monolayer SnS₂, with what is put in changing", "Monolayers with Ru as an interstitial, with the host changing"], "method": "Plane-wave PAW DFT in our DFT code, on a free-standing monolayer that repeats only in its plane, with no symmetry and no vibrations. r²SCAN+rVV10 made 106 rough relaxations in a cell of 36 sites at one k-point, from different sites, remade bonds, random moves and net spins, and from the lowest neutral shapes among 120 relaxations in a learned potential. The search had no starts from the learned potential PET-MAD. In 3,051 other cases its starts gave a neutral form over 0.1 eV (4% of a typical gap) below the other first starts' in 1.0%, and such a form of another defect in 2.4%. That test covered only neutral states. r²SCAN+rVV10 relaxed the lowest few at each charge in the main cell of 108 sites at Γ, and HSE06, which has no dispersion here, relaxed the lowest few of those, and each charge's shape at the next. r²SCAN+rVV10 also tried HSE06's lowest. rev-vdW-DF2 relaxed only r²SCAN+rVV10's lowest, or failing that HSE06's. Each of these three functionals has its own lattice, which is held. Forces were brought under 0.025 eV/Å. The charges from −2 to +2 were tried. The screened hybrid is a single point on HSE06's structure. It is r²SCAN with a share of exact exchange that follows the sheet's calculated screening, from 13% at short range to 100% at long range. Spin–orbit coupling is only in the values that name it, which are single points with any moment along the normal. Each listed charge's lowest state in the main cell was tested by our DFT code's search for lower electronic states. A charged cell is corrected to a lone defect by our own form of the dielectric-slab correction (after Komsa and others, Phys. Rev. X 4, 031044), with r²SCAN+rVV10's static polarisabilities and the far atoms' potentials.", "lab_check_and_known_error": "This kind missed its lab check for levels, sites and ionisation energies, and passed it for the type of doping. The levels were measured by tunnelling in Mo and W dichalcogenides on substrates, while these sheets are free, and are themselves uncertain by 0.1 to 0.35 eV. With spin–orbit shifts added, HSE06's one-electron levels missed 21 measured depths by 0.30 eV on average (14% of the gap, against a mark of 10%), mostly by being shallower, and ordered 87% of clearly different pairs rightly. Its charge transition levels missed 12 by 0.29 eV (15%), the screened hybrid's by 0.27 (14%), and both ordered only 55% rightly. HSE06 had the measured type of doping in 24 of 26 cases, and the site, shape or spin in 10 of 14, some of them measured on thicker crystals, and two hosts' ionisation energies missed by 3% on average. Before doubtful measurements were set aside those were 25 of 29, 10 of 15 and, for three hosts, 6%. No formation energy was checked against a measurement. In r²SCAN+rVV10, and mostly in Mo and W dichalcogenides, a cell about twice as large moved formation energies and levels by 0.02 eV on average (under 1% of the mean energy or gap), though a shallow carrier's can move by 0.2. In that functional VASP repeated 49 formation energies to 0.02 eV on average (0.7% of their mean size), and 99 levels to under 0.01 eV (0.3% of the gap). In 59 cases from across this kind, a search with three times the starts found an HSE06 state that was over 0.1 eV lower (4% of a typical gap) at 10 of 195 charges, by up to 0.85 eV, though at none in a Mo or W dichalcogenide.", "definitions": "A defect counts as named while its guests stay near their sites and no other atom leaves its own by most of a bond. Other defects of the same atoms, such as swaps, weren't searched in full. Charge transition levels are thermodynamic, between the lowest shapes and spins found at each charge, and include the weakly screened energy of charging a sheet in vacuum. Of the band gaps, only the screened hybrid's and G₀W₀'s have that energy too, so a level just beyond another method's edge (a negative depth) can be inside a free sheet's gap. The screened hybrid's depths can be a few tenths of an eV too large, as its gap is mostly wider than G₀W₀'s and lacks spin–orbit coupling. A substrate or a dielectric would narrow the gap, and make donors and acceptors shallower. A carrier spreads over the cell if its mean weight on the outer half of the atoms is over 60% of that on all. A charge that is only such a carrier isn't counted, and a method that doesn't hold a charge has no value for its levels. A defect that is positive at mid-gap acts as a donor, and one that is negative as an acceptor, while a neutral one may still be a deep trap. There two charges are given where a level lies within 0.1 eV, and a neutral defect's spread carrier counts as given up. The screening length is 2π times the in-plane polarisability. One-electron levels are Kohn–Sham eigenvalues above that method's valence band, aligned by the far atoms with no charge correction. They're among the ten bands on either side of the last filled one, less those that spread over the cell. Without spin or spin–orbit coupling each holds two electrons. HSE06's solid reservoirs have r²SCAN+rVV10's cells, which are scaled to its own minimum unless they hold layers, chains or molecules. In a limit that is rich in one of the host's elements, the monolayer sets the other's, and no further compound is considered. A method in which the monolayer is unstable against its elements has no such limits. Heights count from the bent sheet, and nearest atoms are in Å from the defect's middle, with z along the normal. Moments are Hirshfeld's. A small v is a vacancy.", "notes": ["HSE06 suits metals poorly, so its formation energies that rest on metallic Ru are less sure, though the levels don't rest on that. In HSE06, r²SCAN+rVV10 and rev-vdW-DF2 that metal has a cohesion of about 5.3, 6.7 and 7.2 eV an atom.", "In HSE06 and r²SCAN+rVV10 neutral Ru_i is metastable, since the same atoms are lower as another defect, which is described at the end. No barrier between them was calculated, and no other neutral value is of that form.", "Ru_i(0) is counted, in r²SCAN+rVV10 and the runs that start from it, with another shape. There: One Ru lies 0.18 Å from the sheet's middle plane, in line with a site of S on the sheet's far side along the normal, with 4 S at 2.18 and 2.54 (×3) Å and 3 Sn at 2.50 Å. Of the host's atoms, these have drawn apart: S–Sn from 2.57 to 3.09 Å and S–Sn from 2.57 to 3.11 Å (×2). The sheet bends by 0.2 Å across the cell.", "In HSE06 and the screened hybrid the charge +2 is stable over less than 0.15 eV, which is within the method's error.", "In HSE06 the charge -1 is stable over less than 0.15 eV, which is within the method's error."], "host_values": {"lattice_constants_Å": {"HSE06": [3.66], "r²SCAN+rVV10": [3.655], "rev-vdW-DF2": [3.683]}, "bonds_in_HSE06_Å": {"Sn–S": [2.56]}, "band_gap_eV": {"HSE06": 2.52, "screened hybrid": 3.58, "r²SCAN+rVV10": 1.95, "rev-vdW-DF2": 1.48, "r²SCAN+rVV10 with spin–orbit coupling": 1.96, "G₀W₀ from r²SCAN, on HSE06's structure": 3.38}, "valence_band_from_the_vacuum_eV": {"HSE06": -7.44, "screened hybrid": -8.03, "r²SCAN+rVV10": -7.11, "rev-vdW-DF2": -6.95, "r²SCAN+rVV10 with spin–orbit coupling": -7.11}, "static_screening_length_in_r²SCAN+rVV10_Å": 46.2, "carriers_trapped_by_the_perfect_sheet": {"about": "In the same cells and methods, the sheet with no defect was searched for a pair of holes or of electrons that traps itself, from joined atoms and broken bonds, and in HSE06 for a single carrier, from a few distortions. A positive depth means that they are lower trapped than in the band, and a negative one that the state is metastable. No barrier to trapping was calculated, and none of this was checked against a measurement.", "states": [{"carriers": "two holes", "structure_in_HSE06": "Of the host's atoms, these have drawn together: S–S from 3.66 to 2.11 Å. Of the host's atoms, these have drawn apart: S–Sn from 2.56 to 3.73 Å and S–Sn from 2.56 to 3.74 Å. The sheet bends by 0.2 Å across the cell.", "transition": "(+2/0)", "above_the_valence_band_eV": {"HSE06": 0.08, "screened hybrid": 0.51, "r²SCAN+rVV10": -0.37}}]}, "formation_energy_eV_per_formula_unit": {"HSE06": -1.36, "r²SCAN+rVV10": -1.38, "rev-vdW-DF2": -1.11}}, "formation_energy_when_neutral_eV": {"caution": "Some of these results are doubtful; see the notes after them.", "from hcp Ru": {"HSE06": 1.78, "r²SCAN+rVV10": 2.36, "rev-vdW-DF2": 2.08}, "notes_on_the_results": {"caution": ["At the charge 0, r²SCAN+rVV10 has another shape or spin than HSE06, and rev-vdW-DF2 starts from that. At the charge 0 the same atoms were 2.6 eV lower as another defect, in HSE06, which isn't counted."]}}, "energy_released_as_the_free_neutral_atom_joins_the_sheet_eV": {"HSE06": 3.5, "r²SCAN+rVV10": 4.31, "rev-vdW-DF2": 5.08}, "charge_with_the_Fermi_level_at_mid_gap": {"HSE06": "+1 or 0", "screened hybrid": "+1 or 0", "r²SCAN+rVV10": "+1 or 0", "rev-vdW-DF2": "+1 or 0"}, "charges_stable_within_the_gap": {"HSE06": [2, 1, 0, -1], "screened hybrid": [2, 1, 0, -1]}, "charge_transition_levels": [{"transition": "(+2/+1)", "caution": "Some of these results are doubtful; see the notes after them.", "from_the_vacuum_eV": {"HSE06": -7.25, "screened hybrid": -7.36, "r²SCAN+rVV10": -7.2, "rev-vdW-DF2": -7.12, "r²SCAN+rVV10 with spin–orbit coupling": -7.2}, "above_the_valence_band_eV": {"HSE06": 0.2, "screened hybrid": 0.67, "r²SCAN+rVV10": -0.08, "rev-vdW-DF2": -0.17, "r²SCAN+rVV10 with spin–orbit coupling": -0.09}, "below_the_conduction_band_eV": {"HSE06": 2.33, "screened hybrid": 2.91, "r²SCAN+rVV10": 2.04, "rev-vdW-DF2": 1.65, "r²SCAN+rVV10 with spin–orbit coupling": 2.04}, "notes_on_the_results": {"caution": ["In HSE06 and the screened hybrid the perfect sheet's own level for trapped holes is deeper than this one or within 0.2 eV of it, so in this step the defect holds them little better, if at all. At the charge +1 the same atoms were 0.4 eV lower as another defect, in r²SCAN+rVV10's rough search, which isn't counted."]}}, {"transition": "(+1/0)", "caution": "Some of these results are doubtful; see the notes after them.", "from_the_vacuum_eV": {"HSE06": -6.13, "screened hybrid": -6.25, "r²SCAN+rVV10": -6.19, "rev-vdW-DF2": -6.23, "r²SCAN+rVV10 with spin–orbit coupling": -6.19}, "above_the_valence_band_eV": {"HSE06": 1.31, "screened hybrid": 1.77, "r²SCAN+rVV10": 0.92, "rev-vdW-DF2": 0.71, "r²SCAN+rVV10 with spin–orbit coupling": 0.92}, "below_the_conduction_band_eV": {"HSE06": 1.21, "screened hybrid": 1.81, "r²SCAN+rVV10": 1.03, "rev-vdW-DF2": 0.77, "r²SCAN+rVV10 with spin–orbit coupling": 1.03}, "notes_on_the_results": {"caution": ["At the charge 0, r²SCAN+rVV10 has another shape or spin than HSE06, and rev-vdW-DF2 starts from that. At the charge +1 the same atoms were 0.4 eV lower as another defect, in r²SCAN+rVV10's rough search, which isn't counted. At the charge 0 the same atoms were 2.6 eV lower as another defect, in HSE06, which isn't counted."]}}, {"transition": "(0/-1)", "caution": "Some of these results are doubtful; see the notes after them.", "from_the_vacuum_eV": {"HSE06": -4.94, "screened hybrid": -4.94, "r²SCAN+rVV10": -5.05, "rev-vdW-DF2": -5.35, "r²SCAN+rVV10 with spin–orbit coupling": -5.04}, "above_the_valence_band_eV": {"HSE06": 2.5, "screened hybrid": 3.08, "r²SCAN+rVV10": 2.07, "rev-vdW-DF2": 1.59, "r²SCAN+rVV10 with spin–orbit coupling": 2.07}, "below_the_conduction_band_eV": {"HSE06": 0.02, "screened hybrid": 0.5, "r²SCAN+rVV10": -0.11, "rev-vdW-DF2": -0.11, "r²SCAN+rVV10 with spin–orbit coupling": -0.11}, "notes_on_the_results": {"caution": ["At the charge 0, r²SCAN+rVV10 has another shape or spin than HSE06, and rev-vdW-DF2 starts from that. At the charge 0 the same atoms were 2.6 eV lower as another defect, in HSE06, which isn't counted."]}}, {"transition": "(-1/-2)", "from_the_vacuum_eV": {"HSE06": -4.41, "screened hybrid": -4.4, "r²SCAN+rVV10": -4.47, "rev-vdW-DF2": -4.77, "r²SCAN+rVV10 with spin–orbit coupling": -4.47}, "above_the_valence_band_eV": {"HSE06": 3.03, "screened hybrid": 3.62, "r²SCAN+rVV10": 2.64, "rev-vdW-DF2": 2.18, "r²SCAN+rVV10 with spin–orbit coupling": 2.64}, "below_the_conduction_band_eV": {"HSE06": -0.51, "screened hybrid": -0.04, "r²SCAN+rVV10": -0.69, "rev-vdW-DF2": -0.69, "r²SCAN+rVV10 with spin–orbit coupling": -0.68}}], "agreement_of_the_methods": "HSE06, r²SCAN+rVV10 and rev-vdW-DF2 agree on the sign of the formation energy from the elements, and span 0.58 eV, or 25% of the largest. HSE06, screened hybrid, r²SCAN+rVV10 and rev-vdW-DF2 agree on its charge at mid-gap, though a level lies close to there. From the vacuum, the 4 functionals' (+2/+1) levels span 0.24 eV, or 10% of HSE06's gap. From the vacuum, the 4 functionals' (+1/0) levels span 0.12 eV, or 5% of HSE06's gap. From the vacuum, the 4 functionals' (0/-1) levels span 0.41 eV, or 16% of HSE06's gap. From the vacuum, the 4 functionals' (-1/-2) levels span 0.37 eV, or 15% of HSE06's gap.", "states": [{"charge": 2, "method": "HSE06", "net_spin_μB": 0, "structure": "One Ru lies 1.23 Å from the sheet's middle plane, in a hollow, with 4 S at 2.13, 2.39 (×2) and 2.43 Å and 3 Sn at 2.62 (×2) and 3.22 Å. Of the host's atoms, these have drawn apart: S–Sn from 2.56 to 3.10 Å (×2) and S–Sn from 2.56 to 3.11 Å (×2).", "Bader_charges_e": ["Ru +0.40"], "one_electron_levels_in_the_gap_eV": {"HSE06": ["0.08: filled, 69% on S, 25% on Ru, 6% on Sn", "0.13: filled, 75% on S, 13% on Ru, 12% on Sn", "1.67: empty, 57% on S, 28% on Ru, 15% on Sn", "2.24: empty, 48% on S, 42% on Ru, 10% on Sn"], "r²SCAN+rVV10 with spin–orbit coupling": ["0.11 (×2): filled", "0.18 (×2): filled", "1.04 (×2): empty", "1.41 (×2): empty"]}, "charge_correction_eV": 2.45, "nearest_atoms": ["Ru 0.00 0.00 -1.29", "S 1.79 -1.03 -1.81", "S -2.32 -0.50 -1.60", "S -0.73 2.26 -1.60", "S -0.48 0.27 1.08", "Sn -0.36 -2.18 0.13", "Sn 1.70 1.40 0.13", "Sn -2.56 1.48 -0.02"], "next_states_found": [{"higher_by_eV": {"HSE06": 0.16}, "net_spin_μB": 0, "structure": "One Ru lies 0.93 Å from the sheet's middle plane, with 4 S at 2.20 (×2), 2.27 and 2.75 Å and 3 Sn at 2.46 and 2.90 (×2) Å. Of the host's atoms, these have drawn apart: S–Sn from 2.56 to 3.29 Å (×2)."}, {"higher_by_eV": {"HSE06": 0.29}, "net_spin_μB": 2, "structure": "One Ru lies 1.17 Å from the sheet's middle plane, with 4 S at 2.24, 2.26, 2.44 and 2.46 Å and 3 Sn at 2.54, 2.89 and 2.93 Å. Of the host's atoms, these have drawn apart: S–Sn from 2.56 to 3.20 Å and S–Sn from 2.56 to 3.21 Å. The sheet bends by 0.2 Å across the cell."}]}, {"charge": 1, "method": "HSE06", "net_spin_μB": 1, "structure": "One Ru lies 1.08 Å from the sheet's middle plane, with 4 S at 2.19, 2.43 and 2.46 (×2) Å and 3 Sn at 2.54 (×2) and 3.06 Å. Of the host's atoms, these have drawn apart: S–Sn from 2.56 to 3.04 Å, S–Sn from 2.56 to 3.05 Å, S–Sn from 2.56 to 3.10 Å and S–Sn from 2.56 to 3.11 Å.", "largest_moments_μB": ["Ru 0.46", "S 0.33"], "Bader_charges_e": ["Ru +0.34"], "one_electron_levels_in_the_gap_eV": {"HSE06": ["0.08: up, filled, 78% on S, 16% on Ru, 6% on Sn", "0.17: up, filled, 72% on S, 22% on Ru, 7% on Sn", "0.32: up, filled, 72% on S, 15% on Ru, 13% on Sn", "0.66: up, filled, 66% on S, 21% on Ru, 13% on Sn", "2.32: up, empty, 50% on S, 38% on Ru, 12% on Sn", "0.25 (×2): down, filled, 70% on S, 22% on Ru, 8% on Sn", "0.37: down, filled, 69% on S, 18% on Ru, 13% on Sn", "2.14: down, empty, 54% on S, 30% on Ru, 17% on Sn", "2.43: down, empty, 57% on S, 23% on Sn, 20% on Ru"], "r²SCAN+rVV10 with spin–orbit coupling": ["0.15: filled", "0.25: filled", "0.28: filled", "0.32 (×2): filled", "0.42: filled", "0.70: filled", "1.48: empty", "1.55: empty", "1.69: empty"]}, "charge_correction_eV": 0.63, "nearest_atoms": ["Ru 0.00 0.00 -1.16", "S 1.80 -1.06 -1.80", "S -0.47 0.27 1.21", "S -0.69 2.31 -1.60", "S -2.35 -0.57 -1.60", "Sn 1.77 1.37 0.05", "Sn -0.31 -2.22 0.06", "Sn -2.44 1.40 0.05"], "next_states_found": [{"higher_by_eV": {"HSE06": 0.34}, "net_spin_μB": 1, "structure": "One Ru lies 0.05 Å from the sheet's middle plane, in line with a site of S along the normal, with 4 S at 2.09, 2.49 (×2) and 2.66 Å and 3 Sn at 2.50 and 2.58 (×2) Å. Of the host's atoms, these have drawn apart: S–Sn from 2.56 to 3.16 Å, S–Sn from 2.56 to 3.17 Å, S–Sn from 2.56 to 3.24 Å and S–Sn from 2.56 to 3.25 Å (×2). The sheet bends by 0.3 Å across the cell."}, {"higher_by_eV": {"HSE06": 0.36}, "net_spin_μB": 3, "structure": "One Ru lies 1.31 Å from the sheet's middle plane, in a hollow, with 4 S at 2.23, 2.40 (×2) and 2.83 Å and 3 Sn at 2.61 (×2) and 3.00 Å. Of the host's atoms, these have drawn apart: S–Sn from 2.56 to 3.19 Å (×2)."}]}, {"charge": 0, "method": "HSE06", "net_spin_μB": 2, "structure": "One Ru lies 1.06 Å from the sheet's middle plane, with 4 S at 2.22, 2.50 (×2) and 2.65 Å and 3 Sn at 2.51 (×2) and 3.00 Å. Of the host's atoms, these have drawn apart: S–Sn from 2.56 to 3.14 Å (×2) and S–Sn from 2.56 to 3.19 Å (×2).", "largest_moments_μB": ["Ru 1.32", "S 0.34", "S 0.10", "S 0.06", "S 0.06"], "Bader_charges_e": ["Ru +0.28"], "one_electron_levels_in_the_gap_eV": {"HSE06": ["0.22: up, filled, 80% on S, 13% on Ru, 7% on Sn", "0.31: up, filled, 67% on S, 26% on Ru, 7% on Sn", "0.54: up, filled, 70% on S, 16% on Ru, 14% on Sn", "0.88: up, filled, 64% on S, 25% on Ru, 11% on Sn", "0.97: up, filled, 56% on S, 39% on Ru, 5% on Sn", "0.46: down, filled, 70% on S, 18% on Ru, 11% on Sn", "0.60: down, filled, 58% on S, 32% on Ru, 9% on Sn", "0.67: down, filled, 60% on S, 26% on Ru, 13% on Sn"], "r²SCAN+rVV10 with spin–orbit coupling": ["0.10 (×2): filled", "0.47: filled", "0.51: filled", "0.56: filled", "0.59: filled", "0.64: filled", "0.68 (×2): filled", "0.77: filled", "1.92: empty"]}, "nearest_atoms": ["Ru 0.00 0.00 -1.08", "S 1.78 -1.03 -1.92", "S -2.38 -0.59 -1.57", "S -0.68 2.35 -1.57", "Sn 1.69 1.33 0.22", "Sn -0.31 -2.13 0.23", "S -0.57 0.33 1.49", "Sn -2.39 1.38 0.09"], "next_states_found": [{"higher_by_eV": {"HSE06": 0.03}, "net_spin_μB": 2, "structure": "One Ru lies 0.17 Å from the sheet's middle plane, in line with a site of S on the sheet's far side along the normal, with 4 S at 2.17 and 2.54 (×3) Å and 3 Sn at 2.50 Å. Of the host's atoms, these have drawn apart: S–Sn from 2.56 to 3.08 Å, S–Sn from 2.56 to 3.09 Å and S–Sn from 2.56 to 3.10 Å. The sheet bends by 0.2 Å across the cell."}, {"higher_by_eV": {"HSE06": 0.06}, "net_spin_μB": 0, "structure": "One Ru lies 0.98 Å from the sheet's middle plane, in line with a site of S on the sheet's far side along the normal, with 4 S at 2.30, 2.41 (×2) and 2.51 Å and 3 Sn at 2.49, 2.52 and 2.96 Å. Of the host's atoms, these have drawn apart: S–Sn from 2.56 to 3.09 Å (×2) and S–Sn from 2.56 to 3.14 Å. The sheet bends by 0.2 Å across the cell."}]}, {"charge": -1, "method": "HSE06", "net_spin_μB": 1, "structure": "One Ru lies 0.69 Å from the sheet's middle plane, in line with a site of S on the sheet's far side along the normal, with 4 S at 2.37, 2.39, 2.52 and 2.56 Å and 3 Sn at 2.50, 2.53 and 2.56 Å. Of the host's atoms, these have drawn apart: S–Sn from 2.56 to 3.12 Å, S–Sn from 2.56 to 3.23 Å and S–Sn from 2.56 to 3.24 Å. The sheet bends by 0.2 Å across the cell.", "largest_moments_μB": ["Ru 0.57", "S 0.20", "S 0.16"], "Bader_charges_e": ["Ru +0.13"], "one_electron_levels_in_the_gap_eV": {"HSE06": ["0.20: up, filled, 92% on S, 7% on Sn", "0.76: up, filled, 63% on S, 29% on Ru, 8% on Sn", "0.91: up, filled, 62% on S, 26% on Ru, 12% on Sn", "0.96: up, filled, 62% on S, 28% on Ru, 10% on Sn", "1.14: up, filled, 73% on S, 14% on Ru, 13% on Sn", "1.27: up, filled, 60% on S, 27% on Ru, 13% on Sn", "0.07: down, filled, 89% on S, 7% on Sn", "0.29: down, filled, 93% on S, 7% on Sn", "0.96: down, filled, 62% on S, 24% on Ru, 14% on Sn", "1.06: down, filled, 55% on S, 35% on Ru, 10% on Sn", "1.11: down, filled, 59% on S, 29% on Ru, 12% on Sn", "1.25: down, filled, 71% on S, 17% on Ru, 12% on Sn"], "r²SCAN+rVV10 with spin–orbit coupling": ["0.22: filled", "0.30: filled", "0.76: filled", "0.86: filled", "0.92: filled", "1.02: filled", "1.07 (×2): filled", "1.13: filled", "1.18: filled", "1.25: filled", "1.88: empty"]}, "charge_correction_eV": 0.61, "nearest_atoms": ["Ru 0.00 0.00 -0.56", "S 1.71 -1.34 -1.50", "S -0.24 2.14 -1.58", "Sn 1.91 1.10 0.62", "S -0.02 -0.12 1.96", "Sn -2.16 1.08 0.21", "S -2.01 -1.13 -1.66", "Sn -0.12 -2.33 0.51"], "next_states_found": [{"higher_by_eV": {"HSE06": 0.05}, "net_spin_μB": 1, "structure": "One Ru lies 0.77 Å from the sheet's middle plane, in line with a site of S on the sheet's far side along the normal, with 4 S at 2.37, 2.49 (×2) and 2.50 Å and 3 Sn at 2.48 (×2) and 2.76 Å. Of the host's atoms, these have drawn apart: S–Sn from 2.56 to 3.09 Å, S–Sn from 2.56 to 3.11 Å and S–Sn from 2.56 to 3.17 Å (×2)."}]}, {"charge": -2, "method": "HSE06", "net_spin_μB": 0, "structure": "One Ru lies 0.56 Å from the sheet's middle plane, in line with a site of S on the sheet's far side along the normal, with 4 S at 2.47 (×3) and 2.49 Å and 3 Sn at 2.49 Å. Of the host's atoms, these have drawn apart: S–Sn from 2.56 to 3.09 Å (×6). The sheet bends by 0.2 Å across the cell.", "Bader_charges_e": ["Ru +0.08"], "one_electron_levels_in_the_gap_eV": {"HSE06": ["0.14 (×2): filled, 87% on S, 8% on Sn, 5% on Ru", "0.55: filled, 93% on S, 6% on Sn", "1.33 (×2): filled, 63% on S, 22% on Ru, 15% on Sn", "1.38: filled, 59% on S, 23% on Ru, 18% on Sn", "1.45 (×2): filled, 60% on S, 31% on Ru, 8% on Sn"], "r²SCAN+rVV10 with spin–orbit coupling": ["0.12 (×4): filled", "0.53 (×2): filled", "1.15 (×2): filled", "1.21 (×4): filled", "1.50 (×4): filled"]}, "charge_correction_eV": 2.46, "nearest_atoms": ["Ru 0.00 0.00 -0.36", "S 1.87 -1.09 -1.54", "S -1.88 -1.09 -1.53", "S 0.00 2.17 -1.54", "S 0.00 0.01 2.13", "Sn 1.99 1.15 0.60", "Sn 0.00 -2.30 0.61", "Sn -1.99 1.15 0.60"]}], "lowest_neutral_shapes_of_the_search": [{"method": "r²SCAN+rVV10, roughly, in the small cell", "above_the_lowest_eV": 0.0, "net_spin_μB": 2, "structure": "One Ru lies 1.06 Å from the sheet's middle plane, with 4 S at 2.21, 2.50 (×2) and 2.69 Å and 3 Sn at 2.52 (×2) and 2.97 Å. Of the host's atoms, these have drawn apart: S–Sn from 2.57 to 3.13 Å, S–Sn from 2.57 to 3.14 Å, S–Sn from 2.57 to 3.20 Å and S–Sn from 2.57 to 3.22 Å."}, {"method": "r²SCAN+rVV10, roughly, in the small cell", "above_the_lowest_eV": 0.04, "net_spin_μB": 2, "structure": "One Ru lies 0.19 Å from the sheet's middle plane, in line with a site of S on the sheet's far side along the normal, with 4 S at 2.18, 2.54 (×2) and 2.55 Å and 3 Sn at 2.50 Å. Of the host's atoms, these have drawn apart: S–Sn from 2.57 to 3.09 Å, S–Sn from 2.57 to 3.10 Å and S–Sn from 2.57 to 3.11 Å."}, {"method": "r²SCAN+rVV10, roughly, in the small cell", "above_the_lowest_eV": 0.22, "net_spin_μB": 0, "structure": "One Ru lies 0.89 Å from the sheet's middle plane, in a hollow, with 4 S at 2.26, 2.30, 2.49 and 2.72 Å and 3 Sn at 2.48, 2.60 and 2.68 Å. Of the host's atoms, these have drawn apart: S–Sn from 2.57 to 3.25 Å and S–Sn from 2.57 to 3.30 Å."}, {"method": "r²SCAN+rVV10, roughly, in the small cell", "above_the_lowest_eV": 0.62, "net_spin_μB": 0, "structure": "One Ru lies 0.22 Å from the sheet's middle plane, in line with a site of S on the sheet's far side along the normal, with 4 S at 2.19, 2.46 (×2) and 2.65 Å and 3 Sn at 2.47 and 2.52 (×2) Å. Of the host's atoms, these have drawn apart: S–Sn from 2.57 to 3.13 Å, S–Sn from 2.57 to 3.14 Å, S–Sn from 2.57 to 3.24 Å and S–Sn from 2.57 to 3.25 Å."}], "the_same_neutral_atoms_as_another_defect": {"lower_by_eV": {"HSE06": 2.57, "r²SCAN+rVV10": 2.6}, "method": "HSE06", "net_spin_μB": 0, "structure": "One Sn lies 1.59 Å beyond the sheet's outer plane of atoms, in line with a site of S on the sheet's far side along the normal, with 3 S at 2.60 Å. One Ru lies 0.05 Å along the normal from a site of Sn, with 6 S at 2.36 (×3) and 2.39 (×3) Å."}, "run_times": ["r²SCAN+rVV10 single point in our DFT code (36 atoms): 12 s on 4 vCPUs (AMD EPYC).", "r²SCAN+rVV10 rough relaxations of the search, up to eight in turn, in our DFT code, 22 runs (37 atoms): 56 to 1,518 s each on 4 vCPUs (AMD EPYC 9755).", "relaxations with a learned potential, and not DFT (37 atoms): 3 s on one shared H100.", "r²SCAN+rVV10 single point in our DFT code, 7 runs (108 to 109 atoms): 27 to 152 s each on 16 vCPUs (AMD EPYC, AMD EPYC 9755).", "r²SCAN+rVV10 relaxation in our DFT code, 17 runs (109 atoms): 113 to 515 s each on 16 vCPUs (AMD EPYC 9755).", "HSE06 single point in our DFT code (108 atoms): 14 s on one H100.", "HSE06 relaxation in our DFT code, 21 runs (109 atoms): 13 to 56 s each on one H100.", "r²SCAN+rVV10 search for a lower electronic state in our DFT code, 8 runs (109 atoms): 239 to 1,186 s each on 16 vCPUs (AMD EPYC 9755).", "HSE06 search for a lower electronic state in our DFT code, 9 runs (109 atoms): 27 to 84 s each on one H100.", "screened hybrid single point in our DFT code (108 atoms): 26 s on one H200.", "screened hybrid single point with a search for a lower electronic state in our DFT code, 5 runs (109 atoms): 40 to 102 s each on one H100.", "rev-vdW-DF2 single point in our DFT code (108 atoms): 23 s on 16 vCPUs (AMD EPYC).", "rev-vdW-DF2 relaxation with a search for a lower electronic state in our DFT code, 5 runs (109 atoms): 142 to 707 s each on 16 vCPUs (AMD EPYC 9755).", "r²SCAN+rVV10 spin–orbit single point in our DFT code (108 atoms): 13 s on one H200.", "r²SCAN+rVV10 spin–orbit single point with a search for a lower electronic state in our DFT code, 5 runs (109 atoms): 16 to 39 s each on one H100."]}